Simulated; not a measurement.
{"formula": "PbSnTe2", "space_group": "P4/mmm", "property": "electronic permittivity and Born charges", "method": {"name": "HSE06 perturbation theory, with the ions held, on the structure from r²SCAN+rVV10", "program": "dft", "known_error": "In our tests of HSE06 on 19 crystals without moments, the electronic permittivity was typically 2% from the measured one, and at worst 35% too low."}, "notes": ["The remaining notes are on the crystal's structure and ground state.", "Without spin–orbit coupling, the gap in r²SCAN+rVV10 of a compound of Pb, Bi or Po can be far wider than the real one, as it is in PbTe and Bi₂Te₃.", "With spin–orbit coupling a gap in r²SCAN+rVV10 is usually too narrow, so it needn't be nearer the real one than the gap without."], "caution": "Some of these results are doubtful; see the notes after them.", "structure": {"cell": {"a": 4.537, "c": 6.414}, "sites": [["Pb", "1a", 0, 0, 0], ["Sn", "1d", 0.5, 0.5, 0.5], ["Te", "1b", 0, 0, 0.5], ["Te", "1c", 0.5, 0.5, 0]], "relaxed_in": "r²SCAN+rVV10", "starting_structure": "an ordered model of a disordered alloy, made by putting other elements into a structure from the Materials Project or the Crystallography Open Database and relaxing it with the learned potential PET-OMat"}, "values": {"electronic_permittivity": null, "refractive_index": null, "principal_refractive_indices": null, "birefringence": null, "reflectance_below_the_gap": null, "electronic_polarisability_Å3_per_formula_unit": null, "electronic_permittivity_tensor": null, "born_charges_e": null}, "ground_state": {"method": "r²SCAN+rVV10", "program": "dft", "energy_above_hull_meV_per_atom": 8, "magnetic_order": "none"}, "notes_on_the_results": {"notes": ["The numbers that follow are only as calculated, and are too unsure to count as results. In HSE06 the least direct gap is under 0.3 eV, which is too small for us to rely on the response to a field.", "Electronic permittivity ε∞, with the ions held: 31.29 in the plane of a and b and 31.04 along c, with a mean of 31.21. Well below the gap and above the vibrations, the mean gives a refractive index of 5.586, and the birefringence is 0.023, with the lower index for a field along c.", "Born charges in e, as means over directions: Pb +5.92, Sn +7.15, Te1 −6.74 (principal values −7.13, −7.13 and −5.96), Te2 −6.33 (principal values −7.11, −5.94 and −5.94).", "Where the gap without exact exchange is narrow or closed, as it is here, HSE06's electronic permittivity can be far off.", "Spin–orbit coupling closes the gap in r²SCAN+rVV10, so these values, which leave it out, may be far off.", "The structure's stability wasn't tested in HSE06. In r²SCAN+rVV10 a vibration at Γ is imaginary, at 50i cm⁻¹."]}, "run_times": {"this_property": ["HSE06 single point (4 atoms, 64 k-points): 10 s on 16 vCPUs (AMD EPYC).", "HSE06 DFPT permittivity and Born charges with their ground state (4 atoms, 64 k-points): 4.9 min on 16 vCPUs (Intel Xeon).", "HSE06 DFPT permittivity and Born charges with their ground state (4 atoms, 256 k-points, 1,152-point non-uniform k-mesh for the field's response in a reduced basis, 3×3×3 k-mesh for the exact exchange in that response): 7.8 min on 32 vCPUs (AMD EPYC).", "Together these used 5.5 vCPU-hours."]}}